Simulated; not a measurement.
{"formula": "Fe3Si", "space_group": "Fm-3m", "property": "sound speeds, the Debye temperature, and rough estimates of the thermal conductivity", "method": {"name": "Christoffel's equation for sound, starting from the crystal as relaxed in r²SCAN", "program": "VASP 6.6.1", "run_in": "r²SCAN", "by_quantity": ["Debye temperature, longitudinal speed of sound, transverse speed of sound: r²SCAN, from the elastic constants"], "in_general": "The elastic constants, from strained cells in the ground state's own method, give the speeds and the Debye temperature. Cahill's model gives the conductivity of a glass, and Slack's formula a rough one for the crystal, with no scattering calculated and the anharmonicity guessed from Poisson's ratio. In our test on 51 measured crystals, with r²SCAN's elastic constants, Slack's was typically off by a factor of 2.6, either way. The ground state's own program gives the stresses. Our own scripts fit the elastic constants to them, and apply the published formulas."}, "values": {"longitudinal_sound_speed_of_a_polycrystal_in_km/s": 5.76, "shear_sound_speed_of_a_polycrystal_in_km/s": 2.62, "Debye_mean_of_the_sound_speeds_in_km/s": 2.58, "highest_sound_speed_in_any_direction_in_km/s": 6.92, "lowest_sound_speed_in_any_direction_in_km/s": 1.06, "acoustic_impedance_of_a_polycrystal_in_MRayl": 42.2, "Debye_temperature_from_the_elastic_constants_in_K": 345, "least_lattice_thermal_conductivity_at_300_K_by_Cahill's_model_in_W/(m_K)": 1.06, "lattice_thermal_conductivity_at_300_K_by_Slack's_formula_in_W/(m_K)": null}, "structure": {"cell": {"a": 5.617}, "sites": [["Fe", "4a", 0, 0, 0], ["Fe", "8c", 0.25, 0.25, 0.25], ["Si", "4b", 0.5, 0.5, 0.5]], "relaxed_in": "r²SCAN", "starting_structure": "a measured one from the Crystallography Open Database"}, "notes_on_the_results": {"notes": ["Sound, from the elastic constants by VASP's r²SCAN: in a polycrystal 5.76 km/s lengthwise and 2.62 in shear, from a bulk modulus of 176 GPa, a shear modulus of 50.4 GPa and a density of 7.33 g/cm³. Its acoustic impedance is 42.2 MRayl.", "The three waves' speeds in km/s are 5.05, 4.23 and 4.23 along a. Over all directions they range from 1.06 to 6.92.", "Debye temperature: 345 K, from a mean speed of 2.58 km/s, which is over the single crystal's directions and weights the slowest waves most.", "Cahill's model gives 1.06 W/(m K) at 300 K for the conductivity that its lattice would have as a glass, which is roughly the least that it could have.", "In r²SCAN it is a metal, whose electrons carry and scatter heat, so Slack's estimate is left out."]}, "run_times": {"this_calculation": ["The learned potential PET-OMat, finite-difference Hessian to precondition DFT's relaxation, 3 runs (4 atoms): 1 to 11 s each on 4 vCPUs (AMD EPYC), summing to 23 s.", "VASP, r²SCAN relaxation in a fixed cell for the elastic constants, 2 runs (4 atoms, 19×19×19 k-mesh, spin-polarised): 16 min (2 steps) and 32 min (3 steps) on 32 vCPUs (AMD EPYC).", "VASP, r²SCAN relaxation in a fixed cell for the elastic constants (4 atoms, 19×19×19 k-mesh, spin-polarised, 1 step): 2.6 min on 16 vCPUs (AMD EPYC).", "Together these used 26 vCPU-hours."]}}